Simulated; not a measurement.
{"material": "amorphous Al₆₉Si₂₆B₅ oxide", "family": "silicate glasses and oxynitrides", "design": {"base": "Al", "second": "B", "second_percent": 5, "third": "Si", "third_percent": 26, "fourth": null, "fourth_percent": 0, "nitrogen": 0}, "nominal_atomic_percent": {"Al": 26.24, "B": 1.9, "O": 61.98, "Si": 9.89}, "method": "One cell of this glass, which learned potentials quenched from the melt and DFT then relaxed. One cell's values scatter about the glass's. Springs kept the hot anions from pairing. So fast a quench leaves more disorder than a real glass has, and the composition may really crystallise or unmix. VASP then calculated the cells in r²SCAN+rVV10 at one k-point, without spin. A cell counts as relaxed if no force is over 0.15 eV/Å. A learned potential proposes how the ions follow a strain or a field, and directions in which it slides are pinned. That can leave one cell's modulus a fifth too high. The moduli are Voigt's averages, an upper bound. Neighbours are counted within 1.32 times the cation's usual distance to its three nearest anions, and their means are over the cations. The mean bond length averages each kind of bond's median. The formation energy is from the elements' crystals and molecules, whose runs had their own cutoff and k-meshes, with no correction. The electrons' responses are plain r²SCAN's. The spectrum is of independent electrons on a finer mesh, with the empty bands raised by HSE06's shift. Tauc's line is fitted where α is 30,000 to 200,000 per cm, and no gap is given where it ends well below the cells' lowest transitions. The index is at 633 nm, from ε∞ in a finite field, with that spectrum's dispersion.", "check_against_measurements": {"summary": "Against measurements on dense films and bulk glasses of oxides and oxynitrides, this method's mean error, and its root-mean-square error in a change, were: density 1% low and 5% (45 cases); Young's modulus 18% low and 21% (29 cases); index 1% high and 3% (34 cases); dielectric constant κ 3% low and 37% (76 cases); Tauc gap 13% low and 23% (31 cases, and 1 with no value). Over amorphous materials of all sorts, they were 1% high and 2% for 50 bond lengths, and 1% high and 13% for 53 coordination numbers. No formation energy or thermal conductivity was compared.", "properties": {"density": {"bar": "met", "least_change_taken_as_resolved": "12%"}, "Young's modulus": {"bar": "missed, with an error in a change of 21% (23% among films), against a bar of 11% and 64% for predicting no change", "least_change_taken_as_resolved": "26%"}, "refractive index": {"bar": "missed, with an error in a change of 4.1% among films, against a bar of 3.5% and 19% for predicting no change", "least_change_taken_as_resolved": "7%"}, "dielectric constant κ": {"bar": "missed, with an error in a change of 37% (45% among films), against a bar of 15% and 90% for predicting no change", "least_change_taken_as_resolved": "45%"}, "Tauc gap": {"bar": "missed, with an error in a change of 23%, against a bar of 9% and 39% for predicting no change", "least_change_taken_as_resolved": "26%"}, "mean bond length": {"bar": "missed, with an error in a change of 2.7% among films, against a bar of 2% and 22% for predicting no change", "least_change_taken_as_resolved": "4%"}, "mean coordination number": {"bar": "missed, with an error in a change of 13% (15% among films), against a bar of 10% and 69% for predicting no change", "least_change_taken_as_resolved": "17%"}}}, "atoms_in_the_cell": {"Al": 26, "B": 2, "O": 62, "Si": 10}, "density_g_per_cm3": 2.793, "youngs_modulus_gpa": 117.584, "mean_coordination": 4.237, "mean_bond_length_angstrom": 1.743, "formation_energy_ev_per_atom": -3.074, "static_dielectric_constant": 6.002, "refractive_index": 1.602, "tauc_gap_ev": 5.689, "bulk_modulus_gpa": 77.034, "shear_modulus_gpa": 47.2, "electronic_dielectric_constant": 2.532, "hse06_gap_between_levels_at_gamma_ev": 5.413, "failures": [], "structure_from_the_learned_potential": {"cubic_cell_side_angstrom": 10.597, "positions_angstrom": {"Al": [[2.169, 5.483, 1.8], [2.453, 3.88, 6.182], [1.696, 9.116, 10.298], [7.102, 5.069, 2.265], [2.983, 8.563, 2.043], [5.832, 5.818, 7.619], [2.585, 6.923, 7.149], [1.322, 1.17, 5.038], [4.551, 0.877, 10.07], [5.576, 4.032, 4.844], [0.503, 0.595, 7.979], [9.87, 5.232, 3.057], [5.337, 6.942, 3.48], [7.268, 2.591, 0.296], [3.702, 6.574, 10.082], [10.413, 7.32, 5.699], [4.458, 7.973, 5.728], [0.602, 6.602, 8.879], [6.285, 10.028, 4.484], [2.117, 6.337, 4.293], [8.633, 2.492, 7.886], [2.996, 10.256, 7.609], [4.566, 3.777, 0.808], [10.015, 2.934, 5.079], [9.676, 10.092, 4.446], [8.375, 9.875, 6.705]], "B": [[7.559, 7.802, 8.357], [1.872, 9.112, 4.339]], "O": [[1.085, 3.025, 5.579], [6.515, 5.082, 6.051], [1.476, 7.937, 4.936], [4.979, 4.754, 8.717], [8.754, 5.091, 1.473], [4.298, 0.231, 8.542], [5.688, 5.102, 3.436], [7.668, 1.153, 7.093], [8.254, 2.202, 1.682], [6.181, 1.137, 0.315], [6.547, 9.198, 0.794], [1.777, 0.594, 6.696], [7.926, 10.252, 4.969], [0.451, 5.473, 1.515], [3.914, 6.76, 4.522], [7.858, 2.98, 9.335], [3.424, 5.161, 0.603], [10.277, 2.068, 7.981], [2.278, 5.584, 5.996], [0.076, 1.105, 2.075], [1.717, 10.277, 8.995], [9.663, 10.051, 8.2], [0.196, 6.041, 4.282], [5.45, 2.477, 7.478], [4.264, 2.666, 9.963], [4.195, 10.464, 0.896], [6.453, 2.563, 5.088], [7.196, 6.524, 8.306], [4.687, 7.91, 2.094], [10.212, 5.387, 9.588], [2.414, 6.403, 8.874], [8.912, 6.418, 6.117], [2.962, 3.323, 7.723], [4.515, 6.797, 7.079], [4.091, 2.948, 2.234], [2.317, 4.527, 3.263], [10.053, 1.212, 4.983], [3.054, 9.253, 3.695], [3.861, 3.541, 4.979], [5.379, 6.994, 10.294], [6.004, 0.113, 2.93], [0.982, 10.137, 4.345], [9.592, 9.414, 2.813], [2.382, 1.749, 3.78], [5.438, 0.236, 5.828], [6.311, 3.99, 0.99], [10.371, 3.215, 0.589], [10.049, 3.396, 3.279], [8.322, 8.142, 9.497], [2.95, 8.041, 0.192], [6.785, 6.819, 2.054], [0.713, 7.125, 7.248], [5.843, 8.294, 4.652], [9.743, 8.974, 5.841], [7.275, 8.761, 7.447], [3.171, 8.715, 6.77], [8.209, 5.102, 3.93], [0.286, 8.143, 9.755], [1.373, 9.542, 1.389], [8.823, 3.715, 6.18], [9.714, 10.112, 0.237], [2.244, 7.005, 2.557]], "Si": [[3.133, 3.099, 3.5], [9.805, 2.431, 1.916], [10.014, 4.784, 0.434], [10.46, 10.141, 1.707], [9.546, 9.141, 9.561], [6.214, 1.555, 6.345], [4.396, 3.288, 8.397], [5.773, 10.507, 1.398], [5.922, 7.729, 0.998], [8.148, 5.152, 5.612]]}}, "structure_relaxed_by_dft": {"cubic_cell_side_angstrom": 10.587, "positions_angstrom": {"Al": [[2.172, 5.48, 1.793], [2.451, 3.874, 6.174], [1.7, 9.099, 10.281], [7.094, 5.067, 2.261], [2.984, 8.553, 2.033], [5.827, 5.801, 7.62], [2.572, 6.916, 7.141], [1.315, 1.17, 5.028], [4.543, 0.871, 10.06], [5.574, 4.031, 4.834], [0.505, 0.591, 7.964], [9.863, 5.218, 3.056], [5.336, 6.94, 3.478], [7.263, 2.588, 0.305], [3.711, 6.563, 10.057], [10.401, 7.314, 5.69], [4.471, 7.953, 5.741], [0.595, 6.592, 8.867], [6.273, 10.023, 4.487], [2.119, 6.328, 4.288], [8.634, 2.496, 7.883], [2.996, 10.244, 7.59], [4.565, 3.774, 0.8], [10.001, 2.933, 5.079], [9.659, 10.085, 4.443], [8.361, 9.87, 6.702]], "B": [[7.538, 7.8, 8.353], [1.868, 9.106, 4.327]], "O": [[1.082, 3.022, 5.568], [6.504, 5.07, 6.05], [1.472, 7.929, 4.929], [4.969, 4.749, 8.725], [8.745, 5.08, 1.479], [4.294, 0.228, 8.529], [5.684, 5.107, 3.434], [7.667, 1.157, 7.09], [8.243, 2.186, 1.692], [6.168, 1.143, 0.318], [6.55, 9.201, 0.796], [1.778, 0.59, 6.678], [7.913, 10.251, 4.969], [0.457, 5.458, 1.505], [3.914, 6.755, 4.524], [7.862, 2.978, 9.337], [3.436, 5.162, 0.605], [10.278, 2.07, 7.975], [2.273, 5.576, 5.99], [0.095, 1.107, 2.076], [1.716, 10.26, 8.978], [9.652, 10.041, 8.187], [0.194, 6.033, 4.28], [5.451, 2.486, 7.474], [4.251, 2.657, 9.959], [4.183, 10.446, 0.893], [6.449, 2.562, 5.077], [7.196, 6.512, 8.291], [4.689, 7.907, 2.091], [10.187, 5.379, 9.567], [2.404, 6.394, 8.866], [8.894, 6.423, 6.103], [2.953, 3.315, 7.716], [4.506, 6.778, 7.086], [4.1, 2.947, 2.229], [2.314, 4.522, 3.257], [10.033, 1.211, 4.983], [3.05, 9.248, 3.68], [3.859, 3.545, 4.975], [5.383, 6.999, 10.274], [5.99, 0.116, 2.935], [0.972, 10.131, 4.328], [9.564, 9.422, 2.806], [2.394, 1.737, 3.782], [5.426, 0.243, 5.831], [6.308, 3.992, 0.985], [10.358, 3.204, 0.587], [10.048, 3.389, 3.278], [8.305, 8.142, 9.495], [2.95, 8.023, 0.19], [6.79, 6.819, 2.054], [0.704, 7.12, 7.24], [5.84, 8.289, 4.653], [9.726, 8.965, 5.835], [7.247, 8.766, 7.449], [3.169, 8.7, 6.76], [8.199, 5.082, 3.927], [0.284, 8.132, 9.745], [1.371, 9.522, 1.381], [8.817, 3.715, 6.186], [9.709, 10.115, 0.232], [2.242, 6.999, 2.557]], "Si": [[3.136, 3.093, 3.493], [9.798, 2.425, 1.92], [9.999, 4.777, 0.427], [10.456, 10.134, 1.706], [9.537, 9.134, 9.553], [6.213, 1.561, 6.342], [4.386, 3.281, 8.396], [5.762, 10.502, 1.403], [5.929, 7.727, 0.995], [8.135, 5.149, 5.609]]}}, "run_times": ["melt and quench on the learned potential PET-MAD-S 1.6 (with VASP's single points, to correct its pressure), 6 runs (97 to 100 atoms): 6,374 to 7,388 s each on 4 vCPUs (AMD EPYC).", "r²SCAN+rVV10 relaxation in VASP, 6 runs (97 to 100 atoms): 262 to 506 s each on 16 vCPUs (AMD EPYC).", "r²SCAN response to a field in VASP, 4 runs (97 to 100 atoms): 882 to 935 s each on 16 vCPUs (AMD EPYC).", "r²SCAN+rVV10 force constants in VASP, 4 runs (97 to 100 atoms): 453 to 710 s each on 16 vCPUs (AMD EPYC).", "r²SCAN+rVV10 elastic constants in VASP, 5 runs (97 to 100 atoms): 569 to 1,388 s each on 16 vCPUs (AMD EPYC).", "HSE06 levels in VASP, 4 runs (97 to 100 atoms): 66 to 125 s each on 16 vCPUs (AMD EPYC, Intel Xeon).", "r²SCAN optical spectrum in VASP, 4 runs (97 to 100 atoms): 337 to 687 s each on 16 vCPUs (AMD EPYC).", "r²SCAN+rVV10 elastic constants in VASP, with no result: 743 s on 16 vCPUs (AMD EPYC)."]}